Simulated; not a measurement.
{"formula": "Ti6C5", "space_group": "C2/m", "property": "Bader charges", "method": {"name": "r²SCAN, with Bader's analysis of the density", "program": "our DFT code", "known_error": "In our tests on over 100 crystals, our DFT code's and VASP's mean charges of an element differed by 0.01 e in the median, and by about 0.3 e at most, in perchlorates, where our DFT code's match a calculation with all the electrons."}, "notes": ["Sites are numbered by element in the order of the structure's list, and are given only where an element's atoms differ by 0.05 e or more.", "A Bader charge is not an oxidation state: in a salt it's usually smaller, and in an alloy it also counts how the atoms share the space.", "Our own script averages the atoms' charges, and gives any maximum of the density on a bond between two like atoms of a non-metal or metalloid to those atoms.", "Electrons between the atoms, as in an electride, count as an atom's unless the density has a maximum there."], "structure": {"cell": {"a": 5.316, "b": 9.181, "c": 5.313, "beta": 109.61}, "sites": [["Ti", "4i", 0.2369, 0, 0.7637], ["Ti", "8j", 0.2389, 0.1755, 0.2455], ["C", "2a", 0, 0, 0], ["C", "4g", 0, 0.3333, 0], ["C", "4h", 0, 0.1667, 0.5]], "relaxed_in": "r²SCAN", "starting_structure": "a calculated one, made by putting other elements into a structure from the Materials Project or the Crystallography Open Database and relaxing it with the learned potential PET-OMat"}, "values": {"mean_charges_e": {"Ti": 1.62, "C": -1.94}, "charges_of_unlike_sites_e": {"C1": -1.92, "C2": -1.92, "C3": -1.97}, "mean_basin_volumes_Å3": {"Ti": 9.4, "C": 13.2}}, "ground_state": {"method": "r²SCAN", "program": "our DFT code", "energy_above_hull_meV_per_atom": 0, "magnetic_order": "none"}, "run_times": {"this_property": ["Our DFT code, r²SCAN single point with Bader charges (11 atoms, 768 k-points): 14 s on 16 vCPUs (AMD EPYC)."]}}